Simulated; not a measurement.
{"formula": "BaSrAuZn", "space_group": "F-43m", "property": "orbital make-up of the electronic states", "method": {"name": "r²SCAN, with Löwdin's projections of the states", "program": "our DFT code", "known_error": "In our tests on 61 crystals, our DFT code and VASP agreed within 0.05 eV on a centre and 1 point on a share nine times in ten, but another choice of orbitals often changes a share by 10 to 60% of itself, and typically moves a centre by 0.1 eV, or by 0.3 for an early metal's d and 0.7 for a metal's p."}, "notes": ["Our DFT code projects the states on free atoms' orbitals, made orthogonal by Löwdin's method, and our own script averages over energy, so counts and shares are approximate.", "A shell's centre is the mean energy of the middle 80% of its filled states, over all its element's atoms, and its marks are the means around their 10% and 90% points. Its count includes its share of the bonds, so a formally empty shell has one too.", "In our tests against measurement (in arXiv:1505.05245 and arXiv:2007.11150), r²SCAN put the d states of Zn and Cd 1.6 to 3.2 eV too high.", "Energies are from the Fermi level, and states are counted down to −12 eV, or −17 for Ba 5p and Zn 3d. A shell may have gaps between its marks, so its centre is a mean and needn't be a level. Weight in a distant band can pull a mark far out, and the centre too.", "Densities of states are of both spins, and are converged to about 5%, except beside narrow peaks and in dips. Those at the Fermi level are averaged over about 0.1 eV, so beside a steep edge they take in its tail.", "The empty d shells of Ba and Sr are projected on for the shares, and not for the counts.", "The d shells of Ba and Sr are wide enough to take in part of the neighbours' states, so their weight at the Fermi level can be too high.", "These states are calculated without spin–orbit coupling, which would split Au 5d and Ba 5p."], "caution": "Some of these results are doubtful; see the notes after them.", "structure": {"cell": {"a": 7.878}, "sites": [["Ba", "4a", 0, 0, 0], ["Sr", "4b", 0.5, 0.5, 0.5], ["Au", "4c", 0.25, 0.25, 0.25], ["Zn", "4d", 0.75, 0.75, 0.75]], "relaxed_in": "r²SCAN", "starting_structure": "a calculated one from the Alexandria database"}, "values": {"filled_shells": {"Ba 5p": {"electrons_per_atom": 6.0, "centre_eV": -13.91, "lower_mark_eV": -14.0, "upper_mark_eV": -13.9}, "Au 5d": {"electrons_per_atom": 9.9, "centre_eV": -4.33, "lower_mark_eV": -4.5, "upper_mark_eV": -4.1}, "Zn 3d": {"electrons_per_atom": 10.0, "centre_eV": -7.42, "lower_mark_eV": -7.5, "upper_mark_eV": -7.4}}, "states_at_the_fermi_level_per_eV_per_atom": 0.88, "mean_states_per_eV_per_atom_in_ranges_from_the_fermi_level": {"−1.5 to 0 eV": 0.48, "−0.3 to 0 eV": 0.76, "0 to 0.3 eV": 0.78, "0 to 1.5 eV": 0.66}, "shares_at_the_fermi_level_percent": {"Ba 5d": 29, "Sr 4d": 28, "Au 5d": 2, "the rest": 40}, "states_at_the_fermi_level_per_eV_per_atom_of_its_element": {"Ba 5d": 1.02, "Sr 4d": 1.0, "Au 5d": 0.078, "Zn 3d": 0.006}}, "ground_state": {"method": "r²SCAN", "program": "our DFT code", "energy_above_hull_meV_per_atom": 88, "magnetic_order": "none"}, "notes_on_the_results": {"notes": ["Within 1.5 eV of the Fermi level the density of states, per eV and atom and averaged over about 0.1 eV, is highest (0.89) at +0.05 eV. It stays above half of that from −0.78 to +0.97 eV. Within 1.5 eV of the Fermi level it is lowest (0.11) at the lower end of that range.", "The rest of the states lies in shells that aren't named, such as most elements' outer s, or in no orbital, as between the atoms. At the Fermi level it is so large that the named shells are a poor description. Most metals' empty p shells aren't projected on, so their neighbours' counts and shares take in part of that weight."]}, "run_times": {"this_property": ["Our DFT code, r²SCAN single point with density of states, 2 runs (4 atoms, 8×8×8 k-mesh, 15×15×15 k-mesh for the density of states): 33 to 42 s each on 4 vCPUs (Intel Xeon).", "Of these, the runs added for the analysis of the shells (methods run: r²SCAN) used 2.8 vCPU-minutes.", "Of these, the runs added for the analysis of the Fermi level (methods run: r²SCAN) used 2.2 vCPU-minutes.", "A calculation may also rest on runs that weren't added for it."]}}